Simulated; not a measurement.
{"formula": "Sr2TaN3", "space_group": "Cmc2_1", "property": "point defect", "of": {"defect": "O on N's site", "site": ["N", "8b", 0.1366, 0.198, 0.5318]}, "method": {"name": "r²SCAN supercell at one k-point, searched from several starting structures in PBEsol, corrected for its size, and set against HSE06's band edges", "program": "VASP 6.6.1, with our DFT code for the band edges and the permittivity, and pydefect 0.10.1 for the correction"}, "notes": ["Charges from +1 to −1 were calculated, in a supercell of 72 atoms whose images lie 11.2 Å apart. There, at one mean-value k-point, away from Γ, VASP relaxed eleven defect structures with PBEsol, and then, with r²SCAN, the best at each charge that the defect held. A relaxation stops, often at its first step in the second functional, once it is predicted to gain under 4 meV more in the first or 8 meV in the second, and that gain is counted. One that runs out of steps may have up to 50 meV left. The size correction (after Kumagai and Oba) uses a static permittivity of 9.3 to 12.9 by axis. Of two sites it is on the one that is lowest at a charge of +1, by 0.69 eV in PBEsol. Its other charges were started only there, and on another site its levels may differ.", "The remaining notes are on the crystal's structure and ground state.", "The gap in r²SCAN is typically 20 to 30% too narrow, by our tests."], "caution": "Some of these results are doubtful; see the notes after them.", "values": {"host_band_gap_eV": 3.29, "stable_charges": [1, 0], "further_charges_may_be_stable": true, "transition_levels": [{"charges": "+1/0", "above_valence_band_eV": null, "below_conduction_band_eV": null}], "formation_energy_with_fermi_level_at_valence_band_top_eV": {"+1": -1.86, "0": null, "-1": 4.59}, "formation_energy_with_fermi_level_in_mid_gap_eV": -0.22, "growth_for_these_energies": {"favours_the_defect": "most", "chemical_potentials_from_elements_at_0_K_eV": {"O": -4.94, "N": -1.7}, "in_equilibrium_with": ["solid TaN from the Materials Project", "solid SrO from the Materials Project"]}, "unpaired_electrons": {"+1": 0, "0": 1}}, "structure": {"cell": {"a": 11.783, "b": 6.869, "c": 5.579}, "sites": [["Sr", "8b", 0.1612, 0.1703, 0], ["Ta", "4a", 0, 0.345, 0.4732], ["N", "4a", 0, 0.3933, 0.1271], ["N", "8b", 0.1366, 0.198, 0.5318]], "relaxed_in": "r²SCAN", "starting_structure": "a guess, made by putting other elements into another crystal's structure, and relaxing or resizing it with learned potentials"}, "ground_state": {"method": "r²SCAN", "program": "our DFT code", "energy_above_hull_meV_per_atom": 0, "magnetic_order": "none"}, "notes_on_the_results": {"notes": ["Aligned by the mean electrostatic potential, HSE06's valence-band top lies 0.49 eV below r²SCAN's, and its conduction-band bottom 0.10 eV above r²SCAN's, whose gap is 2.69 eV with the supercell's settings. These values leave out spin–orbit coupling, which hardly changes the ground state's gap. Unless it is said below, a deep level stays put while those edges move, so its depth changes by that edge's shift.", "It isn't known whether the defect can turn negative.", "At a charge of +1, it has 1 Ta at 1.95 Å and 2 Sr at 2.56 Å, where N had 1 Ta at 1.93 Å and 2 Sr at 2.55 Å. At a charge of 0 the defect has the localised electron. 29% of its orbital is on one Ta, with 9% on another Ta, 9% on one Sr and 7% on one O, up to 5.6 Å away. The first Ta's 3 bonds to N, of 1.90 to 1.96 Å, lengthen by between 0.00 and 0.04 Å, and its bond to O, of 1.95 Å, lengthens by 0.06 Å.", "At a charge of −1 it or the atoms near it can rearrange, but the best such structure that was found misses being stable by 0.27 eV where it comes nearest: it has 1 Ta at 2.04 Å and 3 Sr at 2.40 to 2.61 Å, where N had 1 Ta at 1.93 Å and 2 Sr at 2.55 Å, and lies 0.4 Å off the site.", "The following capture's numbers are only for information, and aren't settled, since the energy of one of its two charges isn't. At a charge of 0 the defect can capture a hole from the valence-band top, which frees 2.90 eV. The atoms then move, by 2.7 amu^½ Å in mass-weighted distance, and give 0.60 eV to phonons, so the emission peaks at 2.29 eV. Of that relaxation, 0.17 eV is the correction for the cell's size, mostly for the ions' polarisation beyond it. The motion and its forces are only those within the cell. By the forces that set off that motion, the phonons' mean energy is 53 meV, and so the Huang–Rhys factor is 11. That makes the band 0.42 eV wide at half its height in the cold, and 0.48 eV at 300 K. The two states' parabolas cross 2.2 eV up, which is the classical barrier to capture without light. Any error in HSE06's gap passes into these energies.", "At a charge of −1 the extra electrons spread widely from each of the search's usual starting structures that settled in PBEsol, whose conduction band lies too low. So three distorted starting structures were relaxed again at a k-point where that band lies 0.42 eV higher. The lowest structure that kept those electrons localised was relaxed in r²SCAN at the usual k-point, and kept them there too.", "At a charge of 0 the electron is loosely trapped. In our tests such ones came out up to 1.1 eV deeper than in HSE06, so that charge's energy and levels aren't settled.", "These numbers aren't settled, and are only for information. With the Fermi level at the valence-band top, the formation energy came out at 1.04 eV at a charge of 0. A localised carrier's energy is from an orbital of the distorted cell without it, and moves with its band edge from r²SCAN to HSE06. Counted from the valence-band top, the runs put the level (+1/0) at 2.90 eV.", "N₂ and O₂ are taken as no richer than at 1000 K and 1 bar, and all else is at 0 K. With the Fermi level less than 1.86 eV above the valence-band top its energy is below zero, so it would form until it had pushed the Fermi level back.", "Only the nearest neighbours are listed, so longer bonds may be left out. HSE06 often makes so wide a gap too narrow, by a few tenths of an eV or, in the widest, by over 2 eV, so levels may lie further from one edge or both than is given, and one just inside the true gap may be missed. The edges' error also passes into the formation energies of charged states, and of those with a shallow or localised carrier."], "on_the_method": {"known_error": "Twenty donors' levels were 0.15 eV from measured ones on average, but the seven deeper than 0.1 eV were 0.4 off and the worst 1.4; formation energies were 0.5 eV off for Schottky and Frenkel pairs, nearly all in halides, and a like calculation of neutral oxygen vacancies was 0.8 eV off."}}, "run_times": {"this_property": ["Our DFT code, r²SCAN single point (12 atoms, 48 k-points): 14 s on 4 vCPUs (Intel Xeon).", "Our DFT code, HSE06 single point (12 atoms, 48 k-points): 53 s on 16 vCPUs (Intel Xeon).", "Our DFT code, r²SCAN single point with band energies (12 atoms, 90 k-points, bands at 4 k-points): 20 s on 4 vCPUs (Intel Xeon).", "Our DFT code, r²SCAN DFPT Γ-point phonons, permittivity and Born charges with their ground state (12 atoms, 72 k-points, further k-points of its own for the field's response): 28 s on 16 vCPUs (AMD EPYC).", "pydefect, finite-size charge corrections, 14 runs: 2 to 4 s each on 4 vCPUs, summing to 32 s.", "Its runs, timed or not, include those on the perfect crystal, and any on an element, but not those behind its hull of competing phases."]}}